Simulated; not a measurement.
{"formula": "RbHf2(PO4)3", "space_group": "R-3c", "property": "large polarons", "method": {"name": "r²SCAN, by Fröhlich's model and Feynman's solution of it, from the band masses, the Born charges and the vibrations at Γ", "program": "dft", "known_error": "In our tests on six simple semiconductors and halides, the electrons' coupling lay within 20% of the value that follows from measurements in five (listed by Devreese, arXiv:cond-mat/0004497) and was half of it in CuCl (whose measured phonon we took from memory), and holes, edges of d or f bands and compounds of Pb, Bi or Po weren't tested."}, "notes": ["Spin–orbit coupling is left out. Where an edge is made of the levels of Hf, other than s levels, it can change that carrier's mass severalfold, and the other values change with the mass.", "Masses are in electron masses, at the polar phonons' energy from each band edge, and α is the Fröhlich coupling. The model leaves out short-range forces, which can trap a carrier whatever its α.", "Here k is in the reciprocal vectors of the cell that is given.", "The remaining notes are on the crystal's structure and ground state.", "The gap in r²SCAN is typically 20 to 30% too narrow, by our tests."], "caution": "Some of these results are doubtful; see the notes after them.", "values": {"electron_frohlich_coupling": 5.6, "electron_polaron_binding_meV": null, "electron_polaron_mass_m_e": null, "hole_frohlich_coupling": 6.07, "hole_polaron_binding_meV": null, "hole_polaron_mass_m_e": null, "mean_longitudinal_polar_phonon_meV": 64}, "structure": {"cell": {"a": 8.658, "c": 24.414}, "sites": [["Rb", "6b", 0, 0, 0], ["Hf", "12c", 0, 0, 0.1513], ["P", "18e", 0.2847, 0, 0.25], ["O", "36f", 0.0262, 0.2011, 0.9001], ["O", "36f", 0.0562, 0.2145, 0.2008]], "relaxed_in": "r²SCAN", "starting_structure": "a calculated one from the Materials Cloud three-dimensional crystals database, as copied in the data set Massive Atomic Diversity"}, "ground_state": {"method": "r²SCAN", "program": "dft", "energy_above_hull_meV_per_atom": 0, "magnetic_order": "none"}, "notes_on_the_results": {"notes": ["ε∞ is 2.80 and ε₀ is 8.81, and 1/ε∞ − 1/ε₀, as a mean over directions, is 0.243. The longitudinal polar modes that screen most lie between 29 and 149 meV. One mean stands for them only roughly.", "Electrons, at a point near k = (0, 0, 0.79): the conductivity mass is 2.0, and α uses ⟨√m⟩² = 2.1. Summed over the polar modes, α is 5.60, and with a mean phonon of 64 meV the length √(ħ/2mω) is 5.3 Å. The polaron is bound by 397 meV, and its mass is 12. The polaron's binding and mass count as no value, since so strongly coupled a carrier may well trap itself and hop, which a large polaron's model doesn't describe.", "Holes, at Γ: the conductivity mass is 2.3, and α uses ⟨√m⟩² = 2.6. Summed over the polar modes, α is 6.07, and with a mean phonon of 65 meV the length √(ħ/2mω) is 4.8 Å. The polaron is bound by 443 meV, and its mass is 42. With the band's anisotropy, the coupling is taken to add to the polaron's mass as α = 7.29 would in a round band. By direction and band, the masses run from about 1.6 to 6.4 or more, so one mass stands for them only roughly. The polaron's binding and mass count as no value, since so strongly coupled a carrier may well trap itself and hop, which a large polaron's model doesn't describe."]}, "run_times": {"this_property": ["r²SCAN DFPT Γ-point phonons, permittivity and Born charges with their ground state (36 atoms, 25 k-points, further k-points of its own for the field's response): 3.2 min on 16 vCPUs (Intel Xeon).", "r²SCAN single point with band energies, 2 runs (36 atoms, 25 k-points): 33 s (bands at 56 k-points) and 35 s (bands at 70 k-points) on 16 vCPUs (Intel Xeon).", "Together these used 69 vCPU-minutes."]}}